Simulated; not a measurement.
{"formula": "Rb2CaCeSe4", "space_group": "P2/m", "property": "effective masses", "method": {"name": "r²SCAN+rVV10 without spin–orbit coupling or phonons, as the bare bands' conductivity masses, averaged over each edge's carriers at 300 K", "program": "The DFT code and BoltzTraP2 26.3.1"}, "notes": ["A carrier's mass is the harmonic mean over directions.", "The distance to the next band is the least at one k-point, among the states within 0.1 eV of the edge.", "Values are capped at 50 mₑ. A heavier mass is only rough, and the interpolation's noise can make it far too light.", "Coordinates of k are in the reciprocal axes of the conventional cell.", "The remaining notes are on the crystal's structure and ground state.", "r²SCAN leaves the 4f electron of trivalent Ce at the Fermi level, which can make an insulator a metal. A partly filled 4f shell has several states in r²SCAN, and a calculation can end in one that is up to 0.1 eV per atom above the lowest."], "caution": "Some of these results are doubtful; see the notes after them.", "values": {"electron_mass_mₑ": 35, "electron_masses_by_direction_mₑ": {"along b": 12, "at 4° from [101]": "over 50", "at 3° from [10−1]": "over 50"}, "electron_density_of_states_mass_mₑ": 34, "effective_density_of_conduction_states_at_300_K_per_cm3": 4.9e+21, "conduction_bottom_at": "zone-boundary point k = (0.5, 0.5, 0)", "distance_to_the_next_conduction_band_eV": 0.0, "hole_mass_mₑ": 1.3, "hole_masses_by_direction_mₑ": {"at 20° from [101]": 0.85, "along b": 1.4, "at 13° from [10−1]": 2.8}, "hole_density_of_states_mass_mₑ": 1.4, "effective_density_of_valence_states_at_300_K_per_cm3": 4e+19, "valence_top_at": "zone-boundary point k = (0.5, 0, −0.5)", "distance_to_the_next_valence_band_eV": 0.06}, "structure": {"cell": {"a": 7.372, "b": 4.328, "c": 8.236, "beta": 107.53}, "sites": [["Rb", "1a", 0, 0, 0], ["Rb", "1e", 0.5, 0.5, 0], ["Ca", "1f", 0, 0.5, 0.5], ["Ce", "1g", 0.5, 0, 0.5], ["Se", "2m", 0.246, 0, 0.6976], ["Se", "2n", 0.2764, 0.5, 0.3022]], "relaxed_in": "r²SCAN+rVV10", "starting_structure": "a calculated one from the Alexandria database"}, "ground_state": {"method": "r²SCAN+rVV10", "program": "dft", "energy_above_hull_meV_per_atom": 11, "magnetic_order": "none"}, "notes_on_the_results": {"notes": ["The conduction band comes within 0.02 eV of its bottom at the zone-boundary point k = (0.5, 0, −0.5) too.", "Electrons, whose edge lies at the zone-boundary point k = (0.5, 0.5, 0): 12.1 mₑ along b, 570 at 4° from [101] and over 2100 at 3° from [10−1], with a harmonic mean of 35.3. Their band comes within 0.02 eV of that edge at the zone-boundary point k = (0.5, 0, −0.5), where the gap counts as direct. Their density-of-states mass, with all bands and valleys, is 33.8 mₑ. At the edge's own wavevector, the next band lies 0.03 eV higher. Among the states within 0.1 eV of the edge, that vertical distance falls to zero.", "HSE06 puts a band edge in another valley, so the masses may differ from these.", "The gap of these bands, 0.95 eV, is well under HSE06's with spin–orbit coupling, 1.63, so their edges may be other states than the real ones, or have other shapes.", "The conduction band may be cerium's 4f, which r²SCAN misplaces.", "A check of the slopes at some points suggests that the interpolation makes the electrons about 9% too heavy.", "The remaining notes are on the crystal's structure and ground state.", "At its size, the gap in r²SCAN+rVV10 is typically 20 to 40% too narrow, by our tests, and can be under half the real one.", "Its Ce comes out tetravalent, with no moment, which is doubtful in a compound without N, O, F or Cl: in our tests Ce was trivalent in all 30 such compounds that had a gap and a measured structure, though most of their formulas ask for that. So the real crystal, if it exists, may have moments on Ce, and then a narrower gap or none, whatever the method's usual error."], "on_the_method": {"known_error": "We have no test on bands as narrow as its electrons', whose masses depend strongly on the functional, and whose real carriers often hop as small polarons."}}, "run_times": {"this_property": ["r²SCAN+rVV10 single point with band energies, 5 runs (8 atoms, 96 k-points): from 8 s (bands at 256 k-points) to 15 s (bands at 289 k-points) on 16 vCPUs, summing to 58 s.", "r²SCAN+rVV10 single point with band energies (8 atoms, 96 k-points, bands at 1 k-point): 15 s on 4 vCPUs (Intel Xeon).", "BoltzTraP2, band interpolation and Boltzmann transport (8 atoms, 10 bands, 573 irreducible k-points): 6 s on 4 vCPUs (AMD EPYC).", "Together these used 17 vCPU-minutes."]}}